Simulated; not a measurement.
{"formula": "Cu2Ga2TeSe3", "space_group": "C2", "property": "spin–orbit splittings at the band edges", "method": {"name": "r²SCAN with spin–orbit coupling", "program": "dft", "known_error": "In our tests on 11 semiconductors with no atom heavier than tellurium, r²SCAN's split-off energies were typically 5% under the measured ones (in Carrier and Wei, arXiv:cond-mat/0403409), while its gaps are usually too narrow, and its spin splittings have had only one test against measurement (Sakano et al., arXiv:1205.3005)."}, "notes": ["The bands, and so the gap, were made self-consistent with spin–orbit coupling, with no atom moved.", "The remaining notes are on the crystal's structure and ground state.", "r²SCAN puts Cu's and Ag's filled d levels too high, so such a compound's gap is typically 0.6 to 1.1 eV too narrow, and can close."], "caution": "Some of these results are doubtful; see the notes after them.", "values": {"r²SCAN_gap_without_the_coupling_eV": 0.57, "r²SCAN_gap_with_the_coupling_eV": 0.51, "valence_top_at": "Γ", "conduction_bottom_at": "Γ", "valence_split_off_energy_eV": 0.24, "valence_spin_splitting_meV": 7, "valence_spin_splitting_coefficient_α_eV_Å": 0.48, "conduction_spin_splitting_meV": 3, "conduction_spin_splitting_coefficient_α_eV_Å": 0.47}, "structure": {"cell": {"a": 12.649, "b": 5.708, "c": 5.725, "beta": 116.44}, "sites": [["Cu", "4c", 0.1316, 0, 0.8687], ["Ga", "4c", 0.1282, 0.5234, 0.3879], ["Te", "2a", 0, 0.2505, 0], ["Se", "2b", 0, 0.77, 0.5], ["Se", "4c", 0.2498, 0.2641, 0.7513]], "relaxed_in": "r²SCAN", "starting_structure": "a calculated one from the Open Quantum Materials Database"}, "ground_state": {"method": "r²SCAN", "program": "dft", "energy_above_hull_meV_per_atom": 14, "magnetic_order": "none"}, "notes_on_the_results": {"notes": ["r²SCAN's gap with the coupling, 0.51 eV, is well under HSE06's with spin–orbit coupling, 1.19, which can make the spin splittings many times too large.", "Without the coupling, the valence edge at Γ has three levels within 118 meV. With it, the second pair of levels there lies 65 meV lower than the first, and the third 287 meV lower. That fits one threefold level which the crystal field has split, with a split-off energy of 241 meV, though the levels' orbitals weren't examined.", "Without the coupling, the conduction edge isn't a threefold level that lies clear of the other bands, so it gets no split-off energy.", "Spins at the valence edge: the band's two branches lie 6.9 meV apart. The edge lies 0.010 Å⁻¹ from Γ, where time reversal makes them meet, and 1.4 meV higher than the band there. Near Γ they part by 2αk, with a linear coefficient α of 0.48 eV Å roughly along [1 0 2] and 0.13 across it. The spins keep mostly to one axis, along [0 0 1]. Their component along it makes up 94% of their squared length, with each direction of k weighted by its splitting squared. But the spin–orbit field that splits the branches keeps less to one axis than the spins do, since they follow it more fully along some axes than along others. The field's share, which is the largest α² over the sum of α² along α's three principal axes, is 89%, and counts as the overall share.", "Spins at the conduction edge: the band's two branches lie 2.7 meV apart. Near Γ they part by 2αk, with a linear coefficient α of 0.47 eV Å roughly along [1 0 1], 0.33 roughly along [0 0 1], and 0.09 at right angles to both. The spins circle round the point at right angles to k, in Rashba's pattern. Their component along any one axis makes up at most 65% of their squared length, with each direction of k weighted by its splitting squared."]}, "run_times": {"this_property": ["r²SCAN+SOC single point with band energies (8 atoms, 75 k-points, with a search for the band edges): 1.9 min on 16 vCPUs (AMD EPYC)."]}}